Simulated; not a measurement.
{"formula": "Ba4AsPO", "space_group": "Cmcm", "property": "dielectric response", "method": {"name": "r²SCAN perturbation theory for the field, and r²SCAN+rVV10 finite displacements for the vibrations, at 0 K", "program": "dft", "known_error": "In our tests against measurements, in r²SCAN, electronic permittivities of main-group and closed-shell compounds were typically 4% too high (65 crystals)."}, "notes": ["In our tests on crystals that have gaps under 1.5 eV and no Pb or Bi, the electronic permittivity was up to 40% off.", "The indices and the reflectance, at normal incidence, hold well below the gap and above the vibrations, and the polarisability is by Clausius and Mossotti's relation. A single permittivity is a mean over directions, and the single index and the reflectance follow from the mean electronic permittivity. The principal indices are listed lowest first, and the birefringence is their spread.", "Tensors have x along a and y in the plane of a and b, and a Born tensor is that of the atom at its site's listed position, with a row for each direction of the field. An element's sites are numbered in the structure's order.", "The listed frequencies are harmonic, at Γ and transverse, with each degenerate set given once, and a negative one is imaginary. Stability away from Γ wasn't calculated."], "caution": "Some of these results are doubtful; see the notes after them.", "values": {"static_permittivity": null, "electronic_permittivity": 7.49, "ionic_permittivity": null, "refractive_index": 2.74, "principal_refractive_indices": [2.676, 2.766, 2.768], "birefringence": 0.092, "reflectance_below_the_gap": 0.216, "electronic_polarisability_Å3_per_formula_unit": 36.5, "static_permittivity_tensor": null, "electronic_permittivity_tensor": [[7.65, 0, 0], [0, 7.16, 0], [0, 0, 7.66]], "born_charges_e": [{"site": "Ba1", "mean": 2.57, "tensor": [[2.56, 0, 0], [0, 2.68, 0], [0, 0, 2.48]]}, {"site": "Ba2", "mean": 2.6, "tensor": [[2.49, 0, 0], [0, 2.76, 0], [0, 0, 2.56]]}, {"site": "Ba3", "mean": 2.67, "tensor": [[2.87, -0.06, 0.01], [-0.06, 2.26, 0.07], [0.01, 0.04, 2.87]]}, {"site": "As", "mean": -3.63, "tensor": [[-3.69, 0, 0], [0, -3.54, 0], [0, 0, -3.66]]}, {"site": "P", "mean": -3.71, "tensor": [[-3.68, 0, 0], [0, -3.74, 0], [0, 0, -3.7]]}, {"site": "O", "mean": -3.17, "tensor": [[-3.42, 0, 0], [0, -2.69, 0], [0, 0, -3.42]]}], "infrared_active_frequencies_cm-1": [-81, -33, 14, 25, 32, 72, 77, 78, 82, 85, 100, 101, 111, 112, 120, 126, 142, 184, 197, 265, 265], "permittivity_that_each_adds": null, "other_optical_frequencies_cm-1": [-21, 35, 36, 59, 61, 63, 68, 86, 89, 91, 97, 112, 136, 139, 156, 217, 410, 411], "highest_polar_longitudinal_frequency_cm-1": 311}, "structure": {"cell": {"a": 7.232, "b": 17.072, "c": 7.236}, "sites": [["Ba", "4c", 0, 0.0708, 0.25], ["Ba", "4c", 0, 0.4232, 0.25], ["Ba", "8d", 0.25, 0.25, 0], ["As", "4c", 0, 0.6135, 0.25], ["P", "4c", 0, 0.8847, 0.25], ["O", "4c", 0, 0.2551, 0.25]], "relaxed_in": "r²SCAN+rVV10", "starting_structure": "a calculated one from the Alexandria database"}, "ground_state": {"method": "r²SCAN+rVV10", "program": "dft", "energy_above_hull_meV_per_atom": 8, "magnetic_order": "none"}, "notes_on_the_results": {"notes": ["The least direct gap is only 0.93 eV in r²SCAN+rVV10, whose gaps are usually too narrow, so the electronic permittivity and the figures that grow with it may be too large. In our tests r²SCAN's ε∞ was 7% above measurement in GaAs, but 29% in Cu₂O, whose band edge has d states.", "The static permittivity is too unsure to count as a result. A vibration at Γ is imaginary, at 81i cm⁻¹, so in r²SCAN+rVV10 the crystal would distort, unless zero-point motion or heat holds it. The ions' response holds only at a minimum. Moving the atoms along the vibration at 81i cm⁻¹ would lower the space group to Amm2. From the electrons and the real vibrations alone, the static permittivity would be 120 along a, 14.0 along b and 70.3 along c, with a mean of 68.1. That leaves out a polar vibration that came out imaginary or at zero, so a real crystal's value may be far higher for a field along that vibration's dipole.", "The lowest optical vibration's kinetic energy is 78% O and 19% Ba, and the highest one's 99% O.", "By site, the lowest vibration's kinetic energy is 78% O and 16% Ba1.", "The structure's symmetry forbids piezoelectricity.", "The remaining notes are on the crystal's structure and ground state.", "At its size, the gap in r²SCAN+rVV10 is typically 20 to 40% too narrow, by our tests, and can be under half the real one."]}, "run_times": {"this_property": ["r²SCAN+rVV10 finite-difference Γ-point phonons with their ground state (14 atoms, 75 k-points): 4.0 min on 16 vCPUs (Intel Xeon).", "r²SCAN DFPT permittivity and Born charges with their ground state (14 atoms, 75 k-points, further k-points of its own for the field's response): 94 s on 16 vCPUs (AMD EPYC).", "Together these used 90 vCPU-minutes."]}}